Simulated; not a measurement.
{"formula": "Y3AsS6", "space_group": "Cmc2_1", "property": "band gap under pressure", "method": {"name": "r²SCAN, from cells of slightly less and more volume with the shape and atoms relaxed, at 0 K", "program": "dft", "known_error": "In our tests of r²SCAN on nine mostly stiff crystals without moments, the gap's dE/d ln V was on average 1.0 eV from the measured one and its dE/dP 7 meV per GPa, though a soft crystal's error per GPa can be many times that."}, "notes": ["The remaining notes are on the crystal's structure and ground state.", "The gap in r²SCAN is typically 20 to 30% too narrow, by our tests."], "caution": "Some of these results are doubtful; see the notes after them.", "values": {"gap_slope_with_pressure_meV_per_GPa": null, "gap_slope_with_log_volume_eV": null, "least_direct_gap_slope_with_log_volume_eV": null, "hydrostatic_bulk_modulus_GPa": 46.7}, "structure": {"cell": {"a": 10.547, "b": 13.107, "c": 6.911}, "sites": [["Y", "4a", 0, 0.0994, 0], ["Y", "8b", 0.1865, 0.3973, 0.0733], ["As", "4a", 0, 0.3207, 0.638], ["S", "4a", 0, 0.276, 0.2107], ["S", "4a", 0, 0.4753, 0.8196], ["S", "8b", 0.1628, 0.2396, 0.7875], ["S", "8b", 0.1643, 0.0242, 0.2846]], "relaxed_in": "r²SCAN", "starting_structure": "a calculated one from the Alexandria database"}, "ground_state": {"method": "r²SCAN", "program": "dft", "energy_above_hull_meV_per_atom": 62, "band_gap_eV": 1.95, "magnetic_order": "none"}, "notes_on_the_results": {"notes": ["With 2% less and more volume (steps of 0.02 in ln V), and the shape and atoms relaxed, the pressure changes by +0.92 and −0.95 GPa, which is a bulk modulus of 46.7 GPa. Each 1% of volume changes a by 0.21%, b by 0.25% and c by 0.54%.", "The r²SCAN gap changes by −55 meV when squeezed and by +23 meV when stretched. Those make no single slope. The squeezed side alone gives a dE/d ln V of 2.77 eV and the stretched side 1.16, and neither counts as a result.", "The least direct gap changes by −48 meV when squeezed and by +69 meV when stretched. Those make no single slope. The squeezed side alone gives a dE/d ln V of 2.39 eV and the stretched side 3.44, and neither counts as a result.", "Its elastic constants didn't settle whether the structure is mechanically stable, and these results are for it with its symmetry kept."]}, "run_times": {"this_property": ["r²SCAN relaxation in a fixed cell, 8 runs (20 atoms, 90 k-points): from 21 s (3 steps) to 41 s (5 steps) on 16 vCPUs (AMD EPYC), summing to 4.2 min.", "r²SCAN single point with band energies, 3 runs (20 atoms, 24 k-points, bands at 27 k-points): 11 to 15 s each on 16 vCPUs (AMD EPYC), summing to 37 s.", "Together these used 77 vCPU-minutes."]}}